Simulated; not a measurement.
{"formula": "TlBi2Cl7", "space_group": "P-1", "property": "band gap", "method": {"name": "HSE06, without phonons or spin–orbit coupling, but for the values that name the coupling", "program": "dft", "known_error": "In our tests on ten halides of Tl or Pb, HSE06 without spin–orbit coupling missed the measured gap by 0.3 eV on average, either way."}, "notes": ["HSE06's band edges were sought on its k-mesh, at points where the ground state's bands lie at or near their edges, and where its own levels pointed to a narrower gap. So a place that symmetry doesn't fix is usually taken from those bands, and is only rough.", "The change that spin–orbit coupling makes to the gap is from HSE06 made self-consistent with it.", "In our tests on five halides of Tl or Pb, HSE06's gap with the coupling was 0.4 to 1.0 eV narrower than the measured one.", "Coordinates of k are in the reciprocal axes of the conventional cell."], "values": {"band_gap_eV": 4.11, "gap_type": "indirect", "valence_top_at": "zone-boundary point k = (0, 0.5, 0)", "conduction_bottom_at": "zone-boundary point k = (0.5, 0, 0)", "least_direct_gap_eV": 4.33, "least_direct_gap_at": "near k = (0.46, −0.18, 0.11)", "band_gap_with_spin_orbit_eV": 3.34, "least_direct_gap_with_spin_orbit_eV": 3.41}, "structure": {"cell": {"a": 6.844, "b": 8.696, "c": 10.667, "alpha": 75.38, "beta": 72.25, "gamma": 73.34}, "sites": [["Tl", "2i", 0.0748, 0.165, 0.128], ["Bi", "2i", 0.318, 0.6292, 0.1637], ["Bi", "2i", 0.4215, 0.2538, 0.53], ["Cl", "2i", 0.0874, 0.2463, 0.8026], ["Cl", "2i", 0.1738, 0.3479, 0.3612], ["Cl", "2i", 0.2556, 0.4893, 0.9865], ["Cl", "2i", 0.2775, 0.8497, 0.326], ["Cl", "2i", 0.3027, 0.9467, 0.6231], ["Cl", "2i", 0.3595, 0.8708, 0.969], ["Cl", "2i", 0.3527, 0.5462, 0.6485]], "relaxed_in": "r²SCAN+rVV10", "starting_structure": "a calculated one from the Materials Project"}, "ground_state": {"method": "r²SCAN+rVV10", "program": "dft", "energy_above_hull_meV_per_atom": 0, "band_gap_eV": 3.58, "band_gap_with_spin_orbit_eV": 2.81, "magnetic_order": "none"}, "run_times": {"this_property": ["HSE06 single point with band energies, 2 runs (20 atoms): 27 s (8 k-points, bands at 2 k-points) and 37 s (12 k-points, bands at 7 k-points) on 16 vCPUs (AMD EPYC).", "HSE06+SOC single point with band energies (20 atoms, 8 k-points, bands at 2 k-points): 2.9 min on 32 vCPUs (AMD EPYC).", "Together these used 1.8 vCPU-hours."]}}